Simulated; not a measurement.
{"formula": "NaClO3", "space_group": "P2_13", "property": "the electronic and static permittivities, Born charges and optical vibrations at Γ", "method": {"name": "a repeat of the dielectric response, starting from the crystal as relaxed in r²SCAN", "program": "VASP 6.6.1", "run_in": "r²SCAN", "the_first_calculation_was_run_in": "r²SCAN", "as_run": ["VASP calculated the response to a field from finite fields, and the vibrations at Γ from displacements in r²SCAN, for the crystal as our DFT code relaxed it."], "by_quantity": ["birefringence: r²SCAN, of the electrons alone, at long wavelengths; in size", "refractive index: r²SCAN, of the electrons alone, at long wavelengths"], "the_first_calculation_in_general": "Perturbation theory gives the electronic permittivity and, except in most magnets, the Born charges. Where it can't take the ground state's functional, another stands in. Harmonic vibrations give the ions' part. Against measurements, r²SCAN's electronic permittivity was typically 5% off (HSE06's 2%), at worst 31% high or 66% low, and the top frequency 3%. Across 120 crystals, r²SCAN's static permittivity was typically 4% off below 20, and 21% above. Our DFT code gives the electrons' response and force constants. A repeat uses VASP. Our own scripts take slopes where runs give only forces or Berry phases, impose symmetry and sum rules, find the modes, and apply Gonze and Lee's formulas.", "caveats": ["VASP's response to a field is on a fixed k-mesh, and unlike our DFT code's has no test of its own error."]}, "notes": ["VASP calculated the response to a field from finite fields, and the vibrations at Γ from displacements in r²SCAN, for the crystal as our DFT code relaxed it.", "VASP's response to a field is on a fixed k-mesh, and unlike our DFT code's has no test of its own error. We set its finite fields up to 2.5 times as strong as those from which VASP warns of tunnelling."], "structure": {"cell": {"a": 6.539}, "sites": [["Na", "4a", 0.0692, 0.0692, 0.0692], ["Cl", "4a", 0.4152, 0.4152, 0.4152], ["O", "12b", 0.0007, 0.1993, 0.4063]], "relaxed_in": "r²SCAN", "starting_structure": "a measured one from the Crystallography Open Database"}, "values": {"electronic_permittivity": 2.32, "static_permittivity": 5.1, "refractive_index": 1.522, "birefringence": 0, "lowest_optical_vibration_at_Γ_in_cm⁻¹": 71, "highest_vibration_at_Γ_without_the_longitudinal_shift_in_cm⁻¹": 980, "highest_vibration_at_Γ_with_the_longitudinal_shift_in_cm⁻¹": 1024}, "notes_on_the_results": {"notes": ["Electronic permittivity ε∞, with the ions held: 2.32. Well below the gap and above the vibrations, the mean gives a refractive index of 1.522.", "Born charges in e, as means over directions: Na +1.14, Cl +2.25 (principal values +1.30, +2.73 and +2.73), O −1.13 (principal values −2.00, −0.74 and −0.65).", "Static permittivity, with the ions free and the cell held: 5.06. Of the 2.75 that the ions add to the mean, 0.97 comes from the vibration at 153 cm⁻¹ (kinetic energy 46% O and 45% Na), 0.51 from that at 81 cm⁻¹ (51% O, 28% Na and 21% Cl) and 0.35 from that at 192 cm⁻¹ (57% Na, 32% O and 11% Cl). The polar vibrations' mean frequency, weighted by what each adds and taken over inverse squares, is 137 cm⁻¹.", "Optical vibrations at Γ, without the longitudinal shift, run from 71 to 980 cm⁻¹, and number 57. The lowest one's kinetic energy is 50% O, 29% Cl and 22% Na, and the highest one's 62% O and 37% Cl. With the field that a long polar wave brings, the highest frequency in any direction is 1024 cm⁻¹."]}, "run_times": {"this_calculation": ["VASP, r²SCAN finite-field permittivity and Born charges with their ground state (20 atoms, 3×3×3 k-mesh): 19 min on 16 vCPUs (AMD EPYC).", "VASP, r²SCAN forces in one displaced cell for Γ phonons, 10 runs (20 atoms, 32 k-points): 1.7 to 5.9 min each on 16 vCPUs (AMD EPYC), summing to 29 min.", "Together these used 13 vCPU-hours."]}}